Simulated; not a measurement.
{"formula": "Tl2Sr(SeO3)2", "space_group": "C2/m", "property": "relaxed structure and formation energy", "method": {"name": "r²SCAN+rVV10", "program": "our DFT code", "known_error": "On layered crystals in our tests, it missed measured formation enthalpies by 0.08 eV per atom and volumes by 1.9% on average. Its competing phases and elements may have used any of our builds. Put on one zero, their energies agreed within 0.13 meV per atom in nine of ten, but about one magnetic run in fifty ended in another state."}, "notes": ["The values with spin–orbit coupling rest on a further run, with no atom moved. All the others leave it out. In our tests on six compounds, our DFT code and VASP differed by 0.01 eV per atom on average in the coupling's effect on the formation energy.", "The hull is built from a list of measured and predicted phases of these elements, in the same method. Most of those were relaxed by a learned potential and then loosely by DFT, which in a few left the potential's cell as it was.", "Without spin–orbit coupling, which lowers free atoms of Tl, Pb, Bi and Po, the cohesive energy is too high.", "A label such as O1 counts that element's sites, in the structure's order.", "Our list of phases has no other structure of this formula, so none was compared.", "The gap in r²SCAN+rVV10 is typically 20 to 30% too narrow, by our tests.", "With spin–orbit coupling a gap in r²SCAN+rVV10 is usually too narrow, so it needn't be nearer the real one than the gap without."], "caution": "Some of these results are doubtful; see the notes after them.", "structure": {"cell": {"a": 9.6, "b": 6.236, "c": 7.277, "beta": 111.92}, "sites": [["Tl", "4i", 0.2145, 0, 0.6533], ["Sr", "2a", 0, 0, 0], ["Se", "4i", 0.4148, 0, 0.2562], ["O", "4i", 0.2706, 0, 0.0349], ["O", "8j", 0.0248, 0.2887, 0.2475]], "relaxed_in": "r²SCAN+rVV10", "before_relaxation": {"source": "a calculated one from the Alexandria database", "space_group": "C2/m", "cell": {"a": 10.249, "b": 6.393, "c": 8.017, "beta": 111.66}, "sites": [["Tl", "4i", 0.2443, 0, 0.7358], ["Sr", "2a", 0, 0, 0], ["Se", "4i", 0.4217, 0, 0.2568], ["O", "4i", 0.2637, 0, 0.076], ["O", "8j", 0.0138, 0.291, 0.2186]]}}, "values": {"formation_energy_eV_per_atom": -1.415, "energy_above_hull_meV_per_atom": 55, "cohesive_energy_eV_per_atom": 4.06, "band_gap_eV": 2.67, "gap_is_direct": false, "least_direct_gap_eV": 3.03, "density_g_per_cm3": 6.17, "volume_Å3_per_atom": 18.37, "magnetic_order": "none", "formation_energy_with_spin_orbit_eV_per_atom": -1.382, "band_gap_with_spin_orbit_eV": 2.54, "least_direct_gap_with_spin_orbit_eV": 2.9, "dimensions_of_bonding": 2, "is_polar": false, "nearest_neighbours_Å": {"Se–O": 1.69, "Sr–O": 2.49, "Tl–O": 2.62}, "neighbours": {"Tl": "3 O (1 at 2.62 and 2 at 2.68 Å) [TlO₃, with angles of 59 and 85°; 2 more O at 3.21 Å]", "Sr": "6 O (4 at 2.49 and 2 at 2.51 Å) [SrO₆ octahedron, angles 84 to 96°]", "Se": "3 O (1 at 1.69 and 2 at 1.70 Å) [SeO₃ trigonal pyramid]", "O1": "1 Se at 1.69 Å, 1 Sr at 2.51 Å and 1 Tl at 2.62 Å", "O2": "1 Se at 1.70 Å, 1 Sr at 2.49 Å and 1 Tl at 2.68 Å"}, "shortest_distances_of_other_pairs_Å": {"Tl–Sr": 3.81, "Tl–Tl": 3.88}, "lowest_mixture_of_other_formulas": [{"formula": "Tl2SeO3", "space_group": "P2_1/c", "share_of_atoms": 0.545, "formation_energy_eV_per_atom": -0.936, "structure_is_from": "OQMD"}, {"formula": "SrSeO3", "space_group": "P2_1/m", "share_of_atoms": 0.455, "formation_energy_eV_per_atom": -2.11, "structure_is_from": "the Materials Project"}], "energy_above_that_mixture_meV_per_atom": 55}, "notes_on_the_results": {"notes": ["DFT reaches this structure both by itself and after a learned potential has taken the relaxation's first steps. No distortion of lower symmetry was looked for, except any that an order of spins or orbitals brings, so the crystal may be unstable against one.", "The crystal's relaxation moved far from the starting structure.", "Through its 3 O, Tl shares an edge with 1 Se, and corners with 3 Sr and 1 Se. Through its 6 O, Sr shares corners with 6 Tl and 6 Se. Through its 3 O, Se shares an edge with 1 Tl, and corners with 1 Tl and 3 Sr.", "The strongest bonds, judged by their lengths, form layers, and the shortest contact between those is Se–Se at 3.31 Å.", "The formation energy is relative to hcp Tl, fcc Sr (ferromagnetic in r²SCAN+rVV10, unlike the real metal; the moments lower that metal by about 8 meV per Sr atom), trigonal Se and O₂ molecules.", "No moments survive from a start with parallel spins.", "The band gap is indirect, from the zone-boundary point k = (1, 0, 0) to the zone-boundary point k = (1, 0, −0.5). The least direct gap lies at a point near k = (0.95, 0, −0.42). Here k is in the reciprocal axes of the conventional cell."]}, "run_times": {"relaxation_and_ground_state": ["The learned potential PET-MAD, first guess at the structure, which DFT may not use (11 atoms): 8 s on 4 vCPUs (AMD EPYC).", "Our DFT code, r²SCAN+rVV10 single point, 3 runs (11 atoms): from 8 s (30 k-points) to 18 s (48 k-points, spin-polarised) on 4 vCPUs (Intel Xeon), summing to 41 s.", "Our DFT code, r²SCAN+rVV10 relaxation, 3 runs (11 atoms): from 6 s (48 k-points, 2 steps) to 15 s (192 k-points, 2 steps) on 16 vCPUs (Intel Xeon), summing to 34 s.", "Our DFT code, r²SCAN+rVV10 relaxation, 2 runs (11 atoms): 8 s (30 k-points, 6 steps) and 17 s (24 k-points, 10 steps) on 4 vCPUs.", "Our DFT code, r²SCAN+rVV10 single point with band energies (11 atoms, 48 k-points, bands at 107 k-points): 9 s on 16 vCPUs (Intel Xeon).", "Our DFT code, r²SCAN+rVV10 single point with band energies, 2 runs (11 atoms, 48 k-points, bands at 33 k-points): 10 to 13 s each on 4 vCPUs (Intel Xeon).", "Our DFT code, r²SCAN+rVV10+SOC single point with band energies, 2 runs (11 atoms, 30 k-points): 7 s (bands at 13 k-points) and 7 s (with a search for the band edges over many further k-points) on 16 vCPUs.", "Together these used 22 vCPU-minutes."]}}